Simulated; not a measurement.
{"formula": "ZrFe2Al5", "space_group": "Cmme", "property": "altermagnetism and spin splitting", "method": {"name": "r²SCAN", "program": "dft", "known_error": "Its classing of a given order agreed with a second analysis for all 137 antiferromagnets in our tests, so it is as sure as the calculated order and structure."}, "notes": ["These values belong to the calculated collinear order, which may well not be the real one, and another order would have others.", "The remaining notes are on the crystal's structure and ground state.", "r²SCAN puts the magnetic metals Cr, Fe and Co too low in energy beside many of their compounds, so one that has been made can seem unstable, most of all where that element is among its competing phases.", "r²SCAN can give a metal moments that are too large, or that the real one lacks, and can choose the wrong order."], "caution": "The crystal's structure or ground state is in some doubt; see the notes after the results.", "structure": {"cell": {"a": 5.579, "b": 15.22, "c": 5.618}, "sites": [["Zr", "4g", 0, 0.25, 0.2453], ["Fe", "8m", 0, 0.0073, 0.2707], ["Al", "4g", 0, 0.25, 0.7487], ["Al", "8j", 0.25, 0.1031, 0], ["Al", "8k", 0.25, 0.1125, 0.5]], "relaxed_in": "r²SCAN", "starting_structure": "a calculated one from the Alexandria database"}, "values": {"is_altermagnet": false, "largest_spin_moment_within_a_sphere_μB": 2.32}, "ground_state": {"method": "r²SCAN", "program": "dft", "energy_above_hull_meV_per_atom": 67, "magnetic_order": "antiferromagnetic", "kind_of_order_is_decided_in_this_method": false}, "notes_on_the_results": {"notes": ["In the calculated order, spins are parallel out to 2.80 Å, and opposed in all of the Fe–Fe pairs at 3.05 Å and in none at 3.80 Å. The real crystal's pattern can be another.", "It isn't an altermagnet, since a translation takes one spin's atoms to the other's, which makes the two spins' bands the same at every k-point. None of the orders that were searched is one.", "The remaining notes are on the crystal's structure and ground state.", "The crystal's relaxation began in space group I4/mmm with 8 atoms in the primitive cell, and didn't keep that symmetry.", "The magnetic order is undecided, since the lowest states are too close to rank with confidence.", "Against the structure on which the magnetic orders were first compared, the lowest one's relaxation shifts atoms by up to 0.12 Å."]}}